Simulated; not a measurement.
{"reaction": "[Nb(SO₄)(OH)₃(H₂O)₂] + HSO₄⁻ + H⁺ ⇌ [NbO(HSO₄)(SO₄)(H₂O)₃] + H₂O", "what": "Exchange of hydroxide, oxide or water for HSO₄⁻, and a proton, to give Nb(V) with 2 × sulfate, at a net charge of 0", "ligand": {"name": "sulfate", "as_a_neutral_molecule": "H₂SO₄", "SMILES_without_its_movable_protons,_and_with_its_donors_numbered": "[O-:1]S([O-:2])(=[O:3])=[O:4]"}, "about": "An equilibrium in water at 25 °C and infinite dilution, of the sort that decides what wet etches, cleans and polishes dissolve and keep in solution. A complex here has one central atom, and is given in its lowest form found, with whatever number of bound waters that has. Ions and ligands are crossed to fill series, so many of these species would really precipitate, polymerise or react further, or form too slowly to be seen, and none of that is considered.", "series": ["Exchange of hydroxide, oxide or water for HSO₄⁻, and a proton, to give M(V) with 2 × sulfate, at a net charge of 0", "Exchange of hydroxide, oxide or water for L, with a charge of −1, and a proton, to give Nb(V) with 2 × L, at a net charge of 0", "Exchange of hydroxide, oxide or water for HSO₄⁻, and a proton, to give Nb(V) with n × sulfate, at a net charge of 0", "Exchange of hydroxide, oxide or water for HSO₄⁻, and a proton, to give Nb(V) with 2 × sulfate, at a net charge of q"], "method": {"solvent": "There are two models of the water, both inside a continuum. The fuller one gives each solute 12 explicit outer waters, beyond any that are bound to its centre. The other has no outer waters. The continuum has no hydrogen bonds, and hydrates small or highly charged ions too weakly, so without outer waters a reaction that neutralises charge is often too favourable by many powers of ten.", "structures": "The learned potential OrbMol-v2, with a cheap continuum and corrections from DFT, searched the number of bound waters, the donors, the protons' places, the shape and the conformation. The lowest forms were then relaxed in B3LYP-D4 by PySCF, in C-PCM water with SMD's radii, with def2-SVP on H to F, def2-TZVP on heavier atoms (less the main groups' f functions), and diffuse functions on N, chalcogens and halogens. They were ranked by their free energy in ωB97M-V, the main method, less 8 kJ/mol for each bound water, which is our estimate of its gain from outer waters. The lowest was given outer waters, as were any close second and any likely form with one or two more bound waters, which may last only among outer ones. The lowest of those was then taken, by that method and the potential's vibrations, or by DFT's own where those were in doubt. It's used in every method. The model with no outer waters uses the form from which that cluster was begun, which needn't be its own lowest. Except under its clusters, a species is described below as it is with no outer waters.", "outer_waters": "The learned potential searched about 250 arrangements of the outer waters on that form, and B3LYP-D4 relaxed the whole of the likeliest cluster in which the solute keeps its protons and ligands. Its vibrations are from one-sided differences of DFT's forces, less the potential's estimate of their anharmonic error. A solute X has the chemical potential of X(H₂O)₁₂, less that of (H₂O)₁₂ at a twelfth of the liquid's concentration. One minimum so stands for the liquid's many arrangements. Bound waters may come off as it relaxes, which leaves more than 12 outer ones, and those further ones are subtracted at water's own chemical potential. The solute's conformation isn't searched again among the waters, so it may keep an inner hydrogen bond that they would really open. A free ligand, or an ion with only water's ligands, usually has the mean of two or three independent searches. Any CCSD(T) value with outer waters is ωB97M-V's, plus what CCSD(T) changes in the reaction without them, in which each proton is for this counted as H₃O⁺ less H₂O. There is none if a species has another form among the waters.", "free_energies": "All methods share the terms for nuclear motion: a rigid rotor with B3LYP-D4's unscaled harmonic vibrations, from differences of its forces, with Grimme's free-rotor entropy for modes under about 100 cm⁻¹. Small imaginary wavenumbers, which waters' nearly free turns often give, count as real. The terms include the spin's multiplicity and the symmetry number, which for a complex and its clusters is that of its donors on the nearest ideal polyhedron, halved if it's chiral and its ligand isn't. A linear complex has the whole molecule's, if that is larger. Other forms, conformers and orbital degeneracy aren't counted. Solutes are at 1 mol/L, and water is the pure liquid.", "stand_ins": "So it searched again, with a closed-shell element standing in for the centre, for the outer waters of [Nb(SO₄)(OH)₃(H₂O)₂], and for the outer waters of [NbO(HSO₄)(SO₄)(H₂O)₃]. DFT relaxed both results with the real element, and the second was taken if it was clearly lower or a new form.", "energies": "Final energies are single points by PySCF, in the def2-TZVPD basis with density fitting, in SMD's continuum of water at 25 °C, with SMD18's radii for Br and I and at least 2 Å for each metal. Elements past Kr have def2's scalar-relativistic core potentials, and there is no other relativity, no spin–orbit coupling and no counterpoise correction. The second continuum is C-PCM, with 1.2 times the van der Waals radii (1.32 Å for H, and at least 2.4 Å for metals) and no surface tensions. The values in a vacuum are on the same structures. There most ions with two or more negative charges don't bind their last electrons, which only the basis holds in. CCSD(T) is a composite estimate of its basis limit in a vacuum, with ωB97M-V's solvation energy added: Hartree–Fock in quadruple zeta, MP2's correlation extrapolated from triple and quadruple zeta (both by PySCF), and Psi4's DLPNO-CCSD(T) less its local MP2 in triple zeta, with its normal cut-offs, but for a tight one on pairs and looser ones on triples. The bases are jun-cc-pV(n+d)Z for H, B to F and Al to Cl, cc-pwCVnZ for the d block, and aug-cc-pwCVnZ less its highest diffuse shell for the heavier p block, with core potentials from Cu on. The d block's outer cores and the heavier p block's d shells are correlated, and other cores are frozen. On 14 small reactions of ours, the local approximation was 0.014 eV (0.6% of their mean size) from canonical CCSD(T) on average, and at most 0.04 eV (3%), and bound every complex a little too weakly. The local approximation can err more for a metal's oxo ions than for other species. On seven such reactions it was within 0.04 eV of canonical CCSD(T) for four, and off by 1.0, 2.2 and 2.3 powers of ten for the rest, the last being for HMnO₄'s pKa with no outer waters, which it puts at −2.0 against the canonical −4.3 (about 50% off).", "water": "With outer waters, a water molecule's chemical potential is the step from (H₂O)₁₂ to (H₂O)₁₃, by the means of about 16 searches of each. Without them, it's that of one molecule in the continuum, at 55.34 mol/L.", "protons": "With outer waters, the proton's chemical potential is calculated, as the step from (H₂O)₁₂ to H⁺(H₂O)₁₂. Without them it isn't calculated: its hydration free energy is −1112.5 kJ/mol, which Tissandier and colleagues derived from measurements (as given by Kelly, Cramer and Truhlar, J. Phys. Chem. B 111, 408).", "properties": "Charges, spins and Wiberg's bond orders are of ωB97M-V's orbitals in SMD, in intrinsic atomic orbitals that are built on the free atoms' Hartree–Fock orbitals. The frontier levels are that calculation's too, where the lowest empty one is often a diffuse state, and the dipole is about the centre of mass.", "tests": "Of 464 species that were searched again with twice the starts, 13 came out over 14 kJ/mol lower with outer waters, which is 2.5 powers of ten in a constant, and 13 as much higher. The largest fall was 25 kJ/mol. Of 925 searches of outer waters on ions that had several, 1 ended over 25 kJ/mol above their middle one, or the lower of two. Such a stray is left out, but wouldn't be noticed in a complex with a ligand, which nearly always has only one. In 189 reactions with no outer waters, ωB97M-V/def2-QZVPPD was 2.9 kJ/mol from the main method on average (4.2% of their free energies' mean size). In 189 reactions with no outer waters, ωB97M-V by Psi4 was 0.9 kJ/mol from the main method on average (1.3% of their free energies' mean size).", "runs": "The runs below include those on rival forms, whose warnings needn't apply to the forms that are used."}, "results": [{"model": "with 12 outer waters", "equation": "[Nb(SO₄)(OH)₃(H₂O)₂] + HSO₄⁻ + H⁺ ⇌ [NbO(HSO₄)(SO₄)(H₂O)₃] + H₂O", "known_error": "We found too few measured constants of this sort to check it. As a rough guide, this is the check of our binding constants. Against 553 binding constants that were measured, or follow from measured constants, ωB97M-V's values with 12 outer waters were 2.5 powers of ten off on average (50% of their mean size), with a mean error of +1.8.", "scatter": "Independent searches of one solute's outer waters scatter by about 6 kJ/mol, which here is a standard deviation of about 1.5 in the value.", "log₁₀ K of exchange": {"ωB97M-V": -4.4, "PBE0-D3(BJ)": -5.9, "r²SCAN-D4": -8.0}}, {"model": "with no outer waters", "equation": "[Nb(SO₄)(OH)₃(H₂O)₂] + HSO₄⁻ + H⁺ ⇌ [NbO(HSO₄)(SO₄)(H₂O)₃] + H₂O", "known_error": "We found too few measured constants of this sort to check it. As a rough guide, this is the check of our binding constants. Against 553 binding constants that were measured, or follow from measured constants, ωB97M-V's values with no outer waters were 9.3 powers of ten off on average (185% of their mean size), with a mean error of +9.3.", "log₁₀ K of exchange": {"ωB97M-V": -3.7, "PBE0-D3(BJ)": -2.7, "r²SCAN-D4": -4.5, "LC-ωPBE-D3(BJ)": -1.4}, "in_another_continuum": {"ωB97M-V in C-PCM": -4.7}}], "free_energy's_parts_kJ_per_mol": {"ωB97M-V energy in a vacuum": -1351.7, "ωB97M-V SMD solvation": 172.8, "the protons' cited hydration": 1112.5, "B3LYP-D4 nuclear motion, with spin and symmetry": 87.7, "total with no outer waters": 21.3, "ωB97M-V change to the model with outer waters": 4.0, "total with 12 outer waters": 25.3}, "species": [{"species": "[Nb(SO₄)(OH)₃(H₂O)₂]", "spin": "singlet", "coordination_number": 6, "shape": "distorted octahedral", "opposite_each_other": ["H₂O and OH", "H₂O and OH", "OH and sulfuryl O of SO₄"], "bonds_to_the_centre": [{"donor": "sulfuryl O of SO₄", "B3LYP-D4_lengths_Å": [1.999], "ωB97M-V_bond_orders": [0.67]}, {"donor": "OH", "B3LYP-D4_lengths_Å": [1.873, 1.876, 1.882], "ωB97M-V_bond_orders": [1.06, 1.05, 1.02]}, {"donor": "H₂O", "B3LYP-D4_lengths_Å": [2.224, 2.249], "ωB97M-V_bond_orders": [0.34, 0.31]}], "ωB97M-V_charges_e": {"Nb": 1.93, "SO₄": -1.36, "H₂O, on average": 0.14, "OH, on average": -0.28}, "most_positive_proton": {"on": "O", "ωB97M-V_charge_e": 0.441, "B3LYP-D4_bond_length_Å": 0.971}, "ωB97M-V_levels_eV": {"highest filled": -10.456, "lowest empty": -0.049}, "ωB97M-V_dipole_D": 17.84, "ωB97M-V_SMD_solvation_energy_kJ_per_mol": -218.5, "CCSD_T1_diagnostic": 0.02, "B3LYP-D4_zero_point_energy_kJ_per_mol": 276.3, "symmetry_number": 1, "searched": {"relaxations by the learned potential": 660, "constitutions ranked by DFT": 82, "forms that DFT began to relax": 18}, "other_forms": [{"form": "[NbO(SO₄)(OH)(H₂O)₃]", "spin": "singlet", "shape": "pentagonal bipyramidal", "donors": {"sulfuryl O of SO₄": 2, "OH": 1, "H₂O": 3, "O": 1}, "free_energy_above_it_with_no_outer_waters_kJ_per_mol": {"ωB97M-V": -7.2, "PBE0-D3(BJ)": 4.4, "r²SCAN-D4": 5.3, "LC-ωPBE-D3(BJ)": -2.2}}, {"form": "[NbO(SO₄)(OH)(H₂O)₃]", "spin": "singlet", "shape": "octahedral", "donors": {"sulfuryl O of SO₄": 1, "H₂O": 3, "OH": 1, "O": 1}, "free_energy_above_it_with_no_outer_waters_kJ_per_mol": {"ωB97M-V": 3.4, "PBE0-D3(BJ)": 7.1, "r²SCAN-D4": 12.1, "LC-ωPBE-D3(BJ)": 4.6}}], "forms_compared_with_outer_waters": {"about": "Each is from its own search, and as DFT left it. Their free energies are by ωB97M-V and the learned potential's vibrations, and are unsure by about 10 kJ/mol. ", "forms": [{"form": "[Nb(SO₄)(OH)₃(H₂O)₂]", "spin": "singlet", "shape": "octahedral", "donors": {"sulfuryl O of SO₄": 1, "H₂O": 2, "OH": 3}, "free_energy_kJ_per_mol": 0}, {"form": "[NbO(SO₄)(OH)(H₂O)₃]", "spin": "singlet", "shape": "pentagonal bipyramidal", "donors": {"sulfuryl O of SO₄": 2, "OH": 1, "H₂O": 3, "O": 1}, "free_energy_kJ_per_mol": 1}]}, "its_clusters_with_outer_waters": [{"hydrogen_bonds_given_to_the_outer_waters": 5, "hydrogen_bonds_taken_from_them": 4, "ωB97M-V_charge_on_them_e": 0.35, "B3LYP-D4_bonds_to_the_centre_Å": {"sulfuryl O of SO₄": [2.062], "OH": [1.85, 1.877, 1.894], "H₂O": [2.189, 2.232]}, "ωB97M-V_chemical_potential_less_that_with_no_outer_waters_kJ_per_mol": -28.8}]}, {"species": "HSO₄⁻", "spin": "singlet", "the_ligands'_movable_protons_are_on": {"sulfuryl O": 1}, "most_positive_proton": {"on": "O", "ωB97M-V_charge_e": 0.426, "B3LYP-D4_bond_length_Å": 0.975}, "ωB97M-V_most_negative_donor's_charge_e": -1.05, "ωB97M-V_levels_eV": {"highest filled": -10.128, "lowest empty": 0.955}, "ωB97M-V_dipole_D": 4.09, "ωB97M-V_SMD_solvation_energy_kJ_per_mol": -285.1, "CCSD_T1_diagnostic": 0.0152, "B3LYP-D4_zero_point_energy_kJ_per_mol": 70.0, "symmetry_number": 1, "searched": {"relaxations by the learned potential": 176, "constitutions ranked by DFT": 1, "forms that DFT began to relax": 2}, "its_clusters_with_outer_waters": [{"hydrogen_bonds_given_to_the_outer_waters": 1, "hydrogen_bonds_taken_from_them": 7, "ωB97M-V_charge_on_them_e": -0.15, "ωB97M-V_chemical_potential_less_that_with_no_outer_waters_kJ_per_mol": 0.4}, {"hydrogen_bonds_given_to_the_outer_waters": 1, "hydrogen_bonds_taken_from_them": 5, "ωB97M-V_charge_on_them_e": -0.09, "ωB97M-V_chemical_potential_less_that_with_no_outer_waters_kJ_per_mol": -2.5}, {"hydrogen_bonds_given_to_the_outer_waters": 1, "hydrogen_bonds_taken_from_them": 6, "ωB97M-V_charge_on_them_e": -0.1, "ωB97M-V_chemical_potential_less_that_with_no_outer_waters_kJ_per_mol": -0.9}]}, {"species": "[NbO(HSO₄)(SO₄)(H₂O)₃]", "spin": "singlet", "coordination_number": 7, "shape": "pentagonal bipyramidal", "opposite_each_other": ["O and sulfuryl O of HSO₄"], "bonds_to_the_centre": [{"donor": "sulfuryl O of SO₄", "B3LYP-D4_lengths_Å": [2.123, 2.132], "ωB97M-V_bond_orders": [0.52, 0.51]}, {"donor": "sulfuryl O of HSO₄", "B3LYP-D4_lengths_Å": [2.265], "ωB97M-V_bond_orders": [0.27]}, {"donor": "O", "B3LYP-D4_lengths_Å": [1.704], "ωB97M-V_bond_orders": [2.0]}, {"donor": "H₂O", "B3LYP-D4_lengths_Å": [2.174, 2.175, 2.178], "ωB97M-V_bond_orders": [0.41, 0.39, 0.39]}], "ωB97M-V_charges_e": {"Nb": 1.81, "SO₄": -1.17, "HSO₄": -0.8, "O": -0.53, "H₂O, on average": 0.23}, "the_ligands'_movable_protons_are_on": {"sulfuryl O": 1}, "most_positive_proton": {"on": "O", "ωB97M-V_charge_e": 0.46, "B3LYP-D4_bond_length_Å": 0.974}, "ωB97M-V_levels_eV": {"highest filled": -11.034, "lowest empty": 0.343}, "ωB97M-V_dipole_D": 21.61, "ωB97M-V_SMD_solvation_energy_kJ_per_mol": -300.1, "CCSD_T1_diagnostic": 0.019, "B3LYP-D4_zero_point_energy_kJ_per_mol": 331.3, "symmetry_number": 1, "searched": {"relaxations by the learned potential": 308, "constitutions ranked by DFT": 32, "forms that DFT began to relax": 9}, "B3LYP-D4_harmonic_wavenumbers_cm⁻¹": "55 71 82 92 114 140 150 161 169 170 186 204 214 230 233 247 255 291 296 346 366 378 389 403 414 429 439 467 538 554 560 566 589 608 674 676 688 712 722 831 891 924 928 962 1023 1112 1141 1239 1265 1326 1575 1578 1604 3141 3257 3698 3701 3746 3780 3780", "B3LYP-D4_atoms_Å": "Nb 0.000 0.000 0.000; O -0.642 2.016 -0.265; S 0.674 2.639 -0.750; O 1.517 1.361 -0.592; O 0.562 3.009 -2.152; O 1.135 3.692 0.110; O -0.448 -0.203 -2.211; S -1.462 0.269 -3.197; O -1.693 -0.673 -4.258; O -0.800 1.516 -3.899; O -2.658 0.723 -2.492; O 0.187 -0.015 1.693; O -2.172 0.081 0.060; O 1.810 -1.104 -0.487; O -0.630 -2.085 0.004; H -0.327 2.113 -3.247; H -2.567 0.358 -0.812; H -2.610 -0.747 0.326; H 1.766 -2.038 -0.759; H 2.455 -0.657 -1.065; H -0.203 -2.709 0.617; H -0.755 -2.541 -0.848", "its_clusters_with_outer_waters": [{"hydrogen_bonds_given_to_the_outer_waters": 5, "hydrogen_bonds_taken_from_them": 3, "ωB97M-V_charge_on_them_e": 0.41, "B3LYP-D4_bonds_to_the_centre_Å": {"sulfuryl O of SO₄": [2.157, 2.166], "sulfuryl O of HSO₄": [2.25], "O": [1.72], "H₂O": [2.109, 2.138, 2.153]}, "ωB97M-V_chemical_potential_less_that_with_no_outer_waters_kJ_per_mol": -27.7}], "the_first_cluster's_B3LYP-D4_atoms_Å": "Nb 0.000 0.000 0.000; O -1.884 0.682 0.822; S -1.894 2.113 0.287; O -0.506 2.066 -0.357; O -2.930 2.247 -0.734; O -1.975 3.098 1.331; O -1.295 -0.429 -1.789; S -2.618 -1.027 -2.106; O -2.618 -1.692 -3.390; O -3.591 0.199 -2.286; O -3.095 -1.838 -0.997; O 0.961 0.203 1.412; O -1.067 -1.658 0.863; O 1.335 0.778 -1.435; O 0.999 -1.731 -0.760; H -3.369 0.961 -1.664; H -1.854 -1.946 0.346; H -0.575 -2.463 1.226; H 1.713 0.177 -2.124; H 1.987 1.544 -1.216; H 1.651 -2.232 -0.180; H 1.391 -1.666 -1.680; O 5.393 -0.045 -4.820; H 6.030 0.366 -4.216; H 4.570 0.496 -4.736; O -0.130 -1.854 -4.793; H -0.069 -2.761 -5.131; H -0.990 -1.818 -4.326; O 2.919 1.152 -4.605; H 2.842 1.901 -3.994; H 2.487 0.408 -4.136; O 4.241 -2.344 -3.860; H 4.758 -1.561 -4.177; H 4.737 -2.688 -3.101; O 3.029 2.131 1.808; H 3.810 1.568 2.034; H 2.279 1.506 1.802; O 2.927 2.665 -0.819; H 3.802 2.543 -1.218; H 3.056 2.517 0.161; O 5.130 0.475 2.461; H 5.749 0.362 1.724; H 4.698 -0.407 2.571; O 2.624 -3.174 0.697; H 3.204 -3.772 0.201; H 3.178 -2.752 1.405; O 3.821 -1.935 2.789; H 2.939 -1.776 3.222; H 4.299 -2.534 3.384; O 0.266 -3.584 1.988; H -0.121 -4.469 2.064; H 1.123 -3.683 1.508; O 1.921 -1.168 -3.163; H 1.197 -1.452 -3.783; H 2.754 -1.654 -3.410; O 1.286 -1.498 3.653; H 0.850 -2.288 3.275; H 1.109 -0.803 2.988"}], "run_times": ["a search by a learned potential (OrbMol-v2, with a cheap continuum), with single points by B3LYP-D4 in C-PCM water in PySCF (24 atoms): 215 s on 16 vCPUs (AMD EPYC).", "relaxation of the likeliest forms by B3LYP-D4 in C-PCM water, in PySCF, 3 runs (18 to 21 atoms): 429 to 664 s each on 8 vCPUs (AMD EPYC, Intel Xeon).", "a search by a learned potential (OrbMol-v2, with a cheap continuum), with single points and forces by B3LYP-D4 in C-PCM water in PySCF, 3 runs (21 to 25 atoms): 343 to 813 s each on 16 vCPUs (AMD EPYC, Intel Xeon).", "a search by a learned potential (OrbMol-v2, with a cheap continuum), with single points by B3LYP-D4 in C-PCM water in PySCF, 2 runs (3 to 6 atoms): 18 to 49 s each on 8 vCPUs (AMD EPYC).", "relaxation of the likeliest forms by B3LYP-D4 in C-PCM water, in PySCF, 2 runs (3 to 6 atoms): 17 to 54 s each on 4 vCPUs (AMD EPYC).", "vibrations by B3LYP-D4 in C-PCM water, in PySCF, 2 runs (3 to 6 atoms): 5 to 44 s each on 4 vCPUs (AMD EPYC).", "def2-TZVPD single points in PySCF, in four functionals in SMD water, and in ωB97M-V also in C-PCM and a vacuum, 13 runs (3 to 21 atoms): 11 to 1,121 s each on 4 vCPUs (AMD EPYC, Intel Xeon).", "vibrations by B3LYP-D4 in C-PCM water, in PySCF, 4 runs (18 to 22 atoms): 428 to 1,168 s each on 16 vCPUs (AMD EPYC, Intel Xeon).", "a search of outer waters by a learned potential (OrbMol-v2, with a cheap continuum), 6 runs (42 to 58 atoms): 442 to 1,421 s each on 32 vCPUs (AMD EPYC, Intel Xeon).", "relaxation with outer waters by B3LYP-D4 in C-PCM water, in PySCF, 7 runs (42 to 54 atoms): 547 to 1,343 s each on 16 vCPUs (AMD EPYC).", "a search of outer waters by a learned potential (OrbMol-v2, with a cheap continuum), with a closed-shell stand-in for the centre, 3 runs (54 to 58 atoms): 1,032 to 1,604 s each on 32 vCPUs (AMD EPYC, Intel Xeon).", "def2-TZVPD single points in PySCF, in three functionals in SMD water, 3 runs (54 to 58 atoms): 698 to 1,481 s each on 32 vCPUs (AMD EPYC).", "vibrations with outer waters by B3LYP-D4 in C-PCM water, in PySCF, 10 runs (42 to 58 atoms): 1,261 to 6,741 s each on 32 vCPUs (AMD EPYC, Intel Xeon).", "def2-TZVPD single points in PySCF, in three functionals in SMD water, 3 runs (42 atoms): 428 to 828 s each on 16 vCPUs (AMD EPYC).", "relaxation of the likeliest forms by B3LYP-D4 in C-PCM water, in PySCF (22 atoms): 1,094 s on 16 vCPUs (AMD EPYC).", "def2-TZVPD single points in PySCF, in four functionals in SMD water, and in ωB97M-V also in C-PCM and a vacuum, 3 runs (22 atoms): 848 to 1,153 s each on 8 vCPUs (AMD EPYC).", "relaxation with outer waters by B3LYP-D4 in C-PCM water, in PySCF, 2 runs (58 atoms): 1,709 to 1,763 s each on 32 vCPUs (AMD EPYC)."]}